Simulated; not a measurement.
{"series": "Al on Ga in InGaZnO₄", "what_changes": "the dopant's concentration, and with it the shape of its ordered array", "about": "These values are gathered from the members' own records, and the series may have further members that aren't given here. A pair of members is compared in the methods that have both. The methods disagree on it if two put it in opposite orders, each by more than any stated margin, and it's otherwise too close to tell if one is within that margin. Signs are counted likewise. A percentage is null where the mean size is within the margin. Agreement between methods doesn't show that they're right.", "quantities": [{"quantity": "free electrons for each dopant, with holes negative", "methods_and_checks": ["Plane-wave PAW calculations in VASP 6.6.1 (our patched build) of ordered supercells with the undoped lattice, on r²SCAN's structures (with rVV10 in a layered host), with no spin–orbit coupling. Our own script unfolds their bands onto the host's."], "members": [{"member": "4% of the Ga sites (4.9×10²⁰ cm⁻³)", "r²SCAN": 0.0, "TASK": 0.0, "LAK": 0.0}, {"member": "6.25% of the Ga sites (7.7×10²⁰ cm⁻³)", "r²SCAN": 0.0, "TASK": 0.0, "LAK": 0.0}, {"member": "11.1% of the Ga sites (1.4×10²¹ cm⁻³)", "HSE06": 0.0, "r²SCAN": 0.0, "TASK": 0.0, "LAK": 0.0}, {"member": "25% of the Ga sites (3.1×10²¹ cm⁻³)", "HSE06": 0.0, "r²SCAN": 0.0, "TASK": 0.0, "LAK": 0.0}], "agreement": {"margin": 0.15, "all methods": {"on_each_member's_sign": {"agree": 0, "disagree": 0, "too_close_to_tell": 4}, "on_each_pair's_order": {"agree": 0, "disagree": 0, "too_close_to_tell": 6}}, "TASK against r²SCAN": {"on_each_member's_sign": {"agree": 0, "disagree": 0, "too_close_to_tell": 4}, "on_each_pair's_order": {"agree": 0, "disagree": 0, "too_close_to_tell": 6}, "mean_difference": 0.0, "mean_absolute_difference_as_percent_of_the_mean_size": null, "mean_absolute_difference_in_changes_between_members_as_percent_of_their_mean_size": null}, "LAK against r²SCAN": {"on_each_member's_sign": {"agree": 0, "disagree": 0, "too_close_to_tell": 4}, "on_each_pair's_order": {"agree": 0, "disagree": 0, "too_close_to_tell": 6}, "mean_difference": 0.0, "mean_absolute_difference_as_percent_of_the_mean_size": null, "mean_absolute_difference_in_changes_between_members_as_percent_of_their_mean_size": null}, "HSE06 against r²SCAN": {"on_each_member's_sign": {"agree": 0, "disagree": 0, "too_close_to_tell": 2}, "on_each_pair's_order": {"agree": 0, "disagree": 0, "too_close_to_tell": 1}, "mean_difference": 0.0, "mean_absolute_difference_as_percent_of_the_mean_size": null, "mean_absolute_difference_in_changes_between_members_as_percent_of_their_mean_size": null}}}, {"quantity": "the gap between the cell's own filled and empty bands, at the undoped lattice, in eV", "methods_and_checks": ["Plane-wave PAW calculations in VASP 6.6.1 (our patched build) of ordered supercells with the undoped lattice, on r²SCAN's structures (with rVV10 in a layered host), with no spin–orbit coupling. Our own script unfolds their bands onto the host's. It's over the k-points that were run, and counts the dopant's own bands. It's negative where they overlap, and isn't given where the carriers are clearly free or a band is partly filled. "], "members": [{"member": "4% of the Ga sites (4.9×10²⁰ cm⁻³)", "r²SCAN": 1.77, "TASK": 2.693, "LAK": 1.999}, {"member": "6.25% of the Ga sites (7.7×10²⁰ cm⁻³)", "r²SCAN": 1.777, "TASK": 2.706, "LAK": 2.009}, {"member": "11.1% of the Ga sites (1.4×10²¹ cm⁻³)", "HSE06": 3.041, "r²SCAN": 1.801, "TASK": 2.733, "LAK": 2.03}, {"member": "25% of the Ga sites (3.1×10²¹ cm⁻³)", "HSE06": 3.12, "r²SCAN": 1.885, "TASK": 2.831, "LAK": 2.113}], "agreement": {"margin": 0.01, "all methods": {"on_each_member's_sign": {"agree": 4, "disagree": 0}, "on_each_pair's_order": {"agree": 5, "disagree": 0, "too_close_to_tell": 1}}, "TASK against r²SCAN": {"on_each_member's_sign": {"agree": 4, "disagree": 0}, "on_each_pair's_order": {"agree": 5, "disagree": 0, "too_close_to_tell": 1}, "mean_difference": 0.933, "mean_absolute_difference_as_percent_of_the_mean_size": 51.6, "mean_absolute_difference_in_changes_between_members_as_percent_of_their_mean_size": 19.5}, "LAK against r²SCAN": {"on_each_member's_sign": {"agree": 4, "disagree": 0}, "on_each_pair's_order": {"agree": 5, "disagree": 0, "too_close_to_tell": 1}, "mean_difference": 0.229, "mean_absolute_difference_as_percent_of_the_mean_size": 12.7, "mean_absolute_difference_in_changes_between_members_as_percent_of_their_mean_size": 3.3}, "HSE06 against r²SCAN": {"on_each_member's_sign": {"agree": 2, "disagree": 0}, "on_each_pair's_order": {"agree": 1, "disagree": 0}, "mean_difference": 1.24, "mean_absolute_difference_as_percent_of_the_mean_size": 67.1, "mean_absolute_difference_in_changes_between_members_as_percent_of_their_mean_size": 6.0}}}, {"quantity": "the change in the gap between the host's band edges, at the undoped lattice, in eV", "methods_and_checks": ["Plane-wave PAW calculations in VASP 6.6.1 (our patched build) of ordered supercells with the undoped lattice, on r²SCAN's structures (with rVV10 in a layered host), with no spin–orbit coupling. Our own script unfolds their bands onto the host's. None of these functionals has the carriers' dynamical screening, which narrows a real doped crystal's gap, and only the hybrid has part of their exchange. The gap's narrowing by carriers missed our check: for Si in β-Ga₂O₃ and Zn in GaAs, HSE06 gave only about 12% of that inferred from measurements, and the meta-GGAs about 5%. For 11 isovalent dopants in tetrahedral hosts and In₂O₃, HSE06's change of gap, with the lattice free, always had the measured sign, and a median error of 0.02 eV, or 18% (15 to 34% in the meta-GGAs). It missed our check on the differences between one host's dopants. The array's shape matters. For 147 dopants in two shapes of cell, scaled to one concentration, r²SCAN's change of gap differed by a median of 0.012 eV (28% of it), and for one in ten by over 0.04 eV, or more than its own size. The edges are the host's own, at 0.33 of the way from Γ to Z and at Γ, and each is the mean of any states that the dopant splits, at one k-point of the cell. Its own states, a split-off one or another valley may lie further into the gap."], "members": [{"member": "4% of the Ga sites (4.9×10²⁰ cm⁻³)", "r²SCAN": 0.021, "TASK": 0.025, "LAK": 0.02}, {"member": "6.25% of the Ga sites (7.7×10²⁰ cm⁻³)", "r²SCAN": 0.032, "TASK": 0.034, "LAK": 0.031}, {"member": "11.1% of the Ga sites (1.4×10²¹ cm⁻³)", "HSE06": 0.047, "r²SCAN": 0.053, "TASK": 0.062, "LAK": 0.05}, {"member": "25% of the Ga sites (3.1×10²¹ cm⁻³)", "HSE06": 0.125, "r²SCAN": 0.137, "TASK": 0.162, "LAK": 0.132}], "agreement": {"margin": 0.01, "all methods": {"on_each_member's_sign": {"agree": 4, "disagree": 0}, "on_each_pair's_order": {"agree": 5, "disagree": 0, "too_close_to_tell": 1}}, "TASK against r²SCAN": {"on_each_member's_sign": {"agree": 4, "disagree": 0}, "on_each_pair's_order": {"agree": 5, "disagree": 0, "too_close_to_tell": 1}, "mean_difference": 0.01, "mean_absolute_difference_as_percent_of_the_mean_size": 16.5, "mean_absolute_difference_in_changes_between_members_as_percent_of_their_mean_size": 20.1}, "LAK against r²SCAN": {"on_each_member's_sign": {"agree": 4, "disagree": 0}, "on_each_pair's_order": {"agree": 6, "disagree": 0}, "mean_difference": -0.0025, "mean_absolute_difference_as_percent_of_the_mean_size": 4.1, "mean_absolute_difference_in_changes_between_members_as_percent_of_their_mean_size": 3.8}, "HSE06 against r²SCAN": {"on_each_member's_sign": {"agree": 2, "disagree": 0}, "on_each_pair's_order": {"agree": 1, "disagree": 0}, "mean_difference": -0.009, "mean_absolute_difference_as_percent_of_the_mean_size": 9.5, "mean_absolute_difference_in_changes_between_members_as_percent_of_their_mean_size": 7.1}}}, {"quantity": "the change in the gap once the lattice is free, in eV", "methods_and_checks": ["Plane-wave PAW calculations in VASP 6.6.1 (our patched build) of ordered supercells with the undoped lattice, on r²SCAN's structures (with rVV10 in a layered host), with no spin–orbit coupling. Our own script unfolds their bands onto the host's. None of these functionals has the carriers' dynamical screening, which narrows a real doped crystal's gap, and only the hybrid has part of their exchange. The gap's narrowing by carriers missed our check: for Si in β-Ga₂O₃ and Zn in GaAs, HSE06 gave only about 12% of that inferred from measurements, and the meta-GGAs about 5%. For 11 isovalent dopants in tetrahedral hosts and In₂O₃, HSE06's change of gap, with the lattice free, always had the measured sign, and a median error of 0.02 eV, or 18% (15 to 34% in the meta-GGAs). It missed our check on the differences between one host's dopants. The array's shape matters. For 147 dopants in two shapes of cell, scaled to one concentration, r²SCAN's change of gap differed by a median of 0.012 eV (28% of it), and for one in ten by over 0.04 eV, or more than its own size. The edges are the host's own, at 0.33 of the way from Γ to Z and at Γ, and each is the mean of any states that the dopant splits, at one k-point of the cell. Its own states, a split-off one or another valley may lie further into the gap. To that is added the undoped host's change of gap, in r²SCAN, under the strain that would free the doped cell."], "members": [{"member": "4% of the Ga sites (4.9×10²⁰ cm⁻³)", "r²SCAN": 0.027, "TASK": 0.031, "LAK": 0.026}, {"member": "6.25% of the Ga sites (7.7×10²⁰ cm⁻³)", "r²SCAN": 0.042, "TASK": 0.044, "LAK": 0.04}, {"member": "11.1% of the Ga sites (1.4×10²¹ cm⁻³)", "HSE06": 0.064, "r²SCAN": 0.07, "TASK": 0.079, "LAK": 0.067}, {"member": "25% of the Ga sites (3.1×10²¹ cm⁻³)", "HSE06": 0.163, "r²SCAN": 0.175, "TASK": 0.2, "LAK": 0.17}], "agreement": {"margin": 0.01, "all methods": {"on_each_member's_sign": {"agree": 4, "disagree": 0}, "on_each_pair's_order": {"agree": 6, "disagree": 0}}, "TASK against r²SCAN": {"on_each_member's_sign": {"agree": 4, "disagree": 0}, "on_each_pair's_order": {"agree": 6, "disagree": 0}, "mean_difference": 0.01, "mean_absolute_difference_as_percent_of_the_mean_size": 12.7, "mean_absolute_difference_in_changes_between_members_as_percent_of_their_mean_size": 15.7}, "LAK against r²SCAN": {"on_each_member's_sign": {"agree": 4, "disagree": 0}, "on_each_pair's_order": {"agree": 6, "disagree": 0}, "mean_difference": -0.00275, "mean_absolute_difference_as_percent_of_the_mean_size": 3.5, "mean_absolute_difference_in_changes_between_members_as_percent_of_their_mean_size": 2.8}, "HSE06 against r²SCAN": {"on_each_member's_sign": {"agree": 2, "disagree": 0}, "on_each_pair's_order": {"agree": 1, "disagree": 0}, "mean_difference": -0.009, "mean_absolute_difference_as_percent_of_the_mean_size": 7.3, "mean_absolute_difference_in_changes_between_members_as_percent_of_their_mean_size": 5.7}}}, {"quantity": "the lattice's mean linear strain over the dopants' density, in Å³", "methods_and_checks": ["r²SCAN in VASP 6.6.1 (our patched build): the stress of an ordered supercell, relaxed at the undoped lattice, over the host's stiffness. Against measured lattices, for 17 dopants in Si, Ge, diamond, GaAs, GaSb and two oxides, the median error in the strain over the dopants' density was 0.25 Å³, or 9%, with every sign right, which passed our check. In those oxides, Nb's in SrTiO₃ was 1% too large, and Sn's in In₂O₃ 37% too small. It has no layered host."], "members": [{"member": "4% of the Ga sites (4.9×10²⁰ cm⁻³)", "r²SCAN": -1.21}, {"member": "6.25% of the Ga sites (7.7×10²⁰ cm⁻³)", "r²SCAN": -1.24}, {"member": "11.1% of the Ga sites (1.4×10²¹ cm⁻³)", "r²SCAN": -1.21}, {"member": "25% of the Ga sites (3.1×10²¹ cm⁻³)", "r²SCAN": -1.2}]}]}